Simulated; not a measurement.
{"formula": "La2Cu2O5", "space_group": "Pbam", "property": "vacancy", "of": {"defect": "Cu vacancy", "charge": 0}, "method": {"name": "r²SCAN supercell, relaxed in a fixed cell", "program": "dft", "known_error": "In 25 pure metals the vacancy's energy was 0.3 eV from the measured one on average and up to 1.1 eV off, and five vacancies other than O's in compounds with a gap were 0.2 to 1.1 eV too low; no alloy or metallic compound was checked, and of magnetic compounds only two oxides, whose O vacancies were 0.3 and 0.9 eV too high."}, "notes": ["Those differ slightly, which adds to the error of any difference between the runs, and can by itself fail a check.", "It is in an antiferromagnetic supercell of 72 atoms that repeats every 9.5 Å.", "In the compound the chemical potential of Cu is at most its element's, and wherever it is lower, the vacancy costs less by as much.", "Only the neutral defect was calculated, though in a crystal with a gap a charged one may cost less.", "The remaining notes are on the crystal's structure and ground state.", "r²SCAN can choose the wrong magnetic order, or give one to a crystal that really has none."], "caution": "Some of these results are doubtful; see the notes after them.", "values": {"formation_energy_with_its_atom_put_in_its_element_eV": 1.72, "the_same_with_no_atom_moved_eV": 2.88, "element_as": "fcc Cu (space group Fm-3m)", "change_of_net_moment_muB": 1.0}, "structure": {"cell": {"a": 5.473, "b": 10.503, "c": 3.883}, "sites": [["La", "4g", 0.193, 0.1382, 0], ["Cu", "4h", 0.2056, 0.3945, 0.5], ["O", "2b", 0, 0, 0.5], ["O", "4g", 0.2139, 0.3964, 0], ["O", "4h", 0.0766, 0.7113, 0.5]], "relaxed_in": "r²SCAN", "starting_structure": "a measured one from the Crystallography Open Database"}, "ground_state": {"method": "r²SCAN", "program": "dft", "energy_above_hull_meV_per_atom": 13, "magnetic_order": "antiferromagnetic"}, "notes_on_the_results": {"notes": ["Relaxing moves the nearest atoms: 5 O by 0.03 to 0.17 Å outwards.", "The crystal's gap in r²SCAN is 0.87 eV, and the vacancy leaves 4.0 empty states in it, about 0.5 eV above the valence band (from 0.2 to 0.7 eV in this cell).", "Many real oxides, nitrides and halides trap a hole on one or two anions beside a cation's vacancy, and a functional without exact exchange tends to spread it. So such a vacancy's empty levels may lie much deeper in the gap, and nothing here shows that it is a shallow acceptor.", "A learned potential (PET-OMat) gave DFT its first guess. It finds the crystal itself ready to distort, which may be its own error, so it didn't look for other minima, and one may be lower. Four further starting structures for DFT had a new bond between two of the vacancy's anions. Those gave no clearly lower form. Also relaxed: the same site from a starting structure with bonded anions, 0.03 eV higher (its largest move is O's 0.25 Å).", "The remaining notes are on the crystal's structure and ground state.", "Without a U, the gap in r²SCAN of a compound with moments on an open d shell can be several times too narrow."]}, "run_times": {"this_property": ["The learned potential PET-OMat, relaxations of a supercell with a vacancy (71 atoms, 1 defect position): 40 s on 16 vCPUs (Intel Xeon).", "r²SCAN relaxation in a fixed cell, 6 runs (16 k-points, spin-polarised): from 1.7 min (72 atoms, 5 steps) to 5.0 min (71 atoms, 11 steps) on 16 vCPUs (AMD EPYC), summing to 22 min.", "r²SCAN single point, 10 runs (spin-polarised): from 14 s (36 atoms, 32 k-points) to 4.5 min (71 atoms, 48 k-points) on 16 vCPUs (AMD EPYC), summing to 18 min.", "r²SCAN single point, 4 runs (71 atoms, 16 k-points, spin-polarised): 3.7 to 5.3 min each on 16 vCPUs (AMD EPYC), summing to 18 min.", "Together these used 16 vCPU-hours.", "Its runs, timed or not, include those on the perfect crystal, but not any shared ones behind its element's energy."]}}